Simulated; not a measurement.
{"material": "amorphous Ge₂₄Se₆₂Te₁₄", "nominal_atomic_percent": {"Ge": 24.0, "Se": 62.0, "Te": 14.0}, "how_its_cells_were_made": "A learned potential (a NEP) cooled 6 melts of about 100 atoms (starting temperature 1200 K) at 0.7 K/ps, under 0.3 GPa, and another, PET-MAD, annealed them. VASP, in r²SCAN+rVV10 without spin, then relaxed each glass's atoms and volume at 0 K. The melts were cooled under a load, which was chosen to bring six trial glasses near their measured densities. So fast a quench leaves more disorder than a real glass has, and the composition may really crystallise or unmix.", "cell": "Number 2 of 6. One cell's values scatter about the glass's.", "atoms_in_the_cell": {"Ge": 24, "Se": 62, "Te": 14}, "structure": {"method": "A learned potential's quench, last relaxed in r²SCAN+rVV10 by our DFT code.", "cubic_cell_side_angstrom": 14.832, "positions_angstrom": {"Ge": [[6.86, 11.99, 9.69], [13.03, 3.53, 1.47], [8.18, 6.81, 14.83], [7.66, 0.63, 9.0], [5.23, 9.02, 9.15], [0.88, 13.49, 4.75], [9.98, 3.84, 14.22], [11.09, 1.07, 14.5], [4.25, 0.2, 14.73], [11.75, 7.79, 11.28], [6.01, 5.73, 8.82], [7.55, 12.5, 3.67], [0.5, 7.37, 12.06], [5.4, 14.48, 11.48], [8.55, 3.64, 7.28], [13.43, 5.01, 9.88], [4.05, 13.16, 3.23], [13.03, 1.14, 4.37], [14.56, 2.83, 7.26], [4.76, 2.91, 1.22], [8.12, 0.76, 5.37], [1.55, 6.73, 5.4], [6.04, 5.34, 2.53], [0.28, 6.35, 2.59]], "Se": [[7.56, 14.83, 3.22], [2.78, 1.6, 1.11], [13.22, 10.72, 14.03], [7.52, 6.66, 5.43], [1.87, 5.8, 13.12], [2.64, 14.2, 6.21], [14.0, 2.9, 10.82], [7.05, 13.37, 12.8], [6.43, 0.31, 6.95], [4.92, 13.03, 1.02], [1.44, 3.05, 5.64], [12.57, 8.86, 9.26], [6.12, 1.63, 14.57], [0.18, 6.79, 9.76], [8.36, 5.57, 2.04], [0.41, 4.35, 1.32], [1.96, 12.03, 3.21], [13.1, 4.67, 7.55], [10.79, 2.36, 12.53], [9.82, 8.87, 12.06], [11.34, 14.39, 3.75], [10.86, 13.57, 14.39], [12.31, 3.3, 3.73], [4.91, 13.33, 9.48], [11.03, 10.6, 8.89], [13.34, 1.43, 0.42], [8.26, 11.35, 1.73], [5.49, 7.01, 4.13], [4.66, 7.29, 7.63], [14.3, 8.11, 1.25], [13.92, 12.27, 5.73], [9.49, 2.18, 1.03], [4.82, 4.81, 10.66], [6.78, 11.15, 11.94], [0.87, 2.37, 9.29], [4.69, 5.18, 0.58], [8.3, 5.11, 13.14], [8.78, 13.4, 9.44], [13.23, 7.59, 13.12], [5.48, 11.79, 4.58], [3.72, 0.41, 4.41], [2.5, 6.91, 3.22], [11.7, 5.19, 0.38], [6.19, 3.82, 7.42], [9.1, 11.91, 5.46], [9.0, 2.92, 5.06], [14.59, 10.94, 12.09], [3.15, 10.08, 9.55], [6.75, 10.43, 7.94], [6.45, 1.66, 10.76], [13.2, 0.94, 6.71], [9.54, 5.73, 7.5], [0.17, 0.42, 3.29], [5.63, 3.17, 3.41], [1.55, 9.51, 12.49], [8.11, 6.76, 9.32], [14.17, 6.11, 4.74], [6.46, 8.25, 10.98], [11.29, 5.5, 10.75], [9.56, 2.02, 8.72], [6.18, 8.17, 14.78], [3.32, 14.64, 12.59]], "Te": [[10.65, 7.98, 2.94], [0.77, 8.92, 6.5], [13.19, 12.91, 0.48], [8.97, 8.69, 5.07], [10.26, 14.09, 6.05], [2.87, 10.53, 7.04], [4.05, 6.85, 12.04], [10.12, 8.58, 14.68], [6.71, 9.23, 2.19], [14.17, 9.83, 3.16], [11.61, 10.56, 2.57], [2.58, 4.92, 6.95], [14.68, 12.16, 8.21], [12.35, 12.76, 9.45]]}}, "density": {"method": "The volume that VASP's r²SCAN+rVV10 gave after the learned potential's quench.", "known_error": "It was about 4% under the measured density in 32 chalcogenide glasses and films.", "g_per_cm3": 4.29}, "thermal_conductivity": {"method": "Calculated by the harmonic theory of Allen and Feldman, in r²SCAN+rVV10 without spin, by our plane-wave PAW DFT code. That relaxed the cell's atoms again at its volume, to 0.003 eV/Å, and found its force constants by perturbation theory, at 300 eV and Γ. They were interpolated to 4×4×4 wavevectors, with the long-ranged forces of the Born charges. A mode's diffusivity sums its couplings to the others by the heat flux, and we gave that sum's delta function a Gaussian's standard deviation of 0.37 meV, which is four spacings of the lower half of the modes. The modes have Bose–Einstein statistics, and the structure is frozen at every temperature. Anharmonicity, the long free paths of sound waves, any electrons' heat and a film's interfaces are left out.", "known_error": "It usually reads low, and it failed its check on changes. For about 35 chalcogenide glasses and films at room temperature, it gave a median of about 0.75 of the measured value, and 0.6 to 1.15 for eight in ten. Most bulk selenides read about 0.7, as did Ge₂Sb₂Te₅, the best-measured film, while one laboratory's films and two Te-rich glasses mostly read high. It followed the changes among bulk Ge–Ga–Se glasses, but among like tellurides it did worse than assuming none. Other temperatures are unchecked, and many such glasses soften or crystallise below 600 K.", "at_300_k_w_per_m_k": 0.129, "along_x_y_and_z_at_300_k_w_per_m_k": [0.108, 0.168, 0.111], "by_temperature_w_per_m_k": {"100 K": 0.116, "150 K": 0.123, "200 K": 0.126, "250 K": 0.128, "300 K": 0.129, "400 K": 0.13, "500 K": 0.131, "600 K": 0.131}}, "dielectric_response": {"method": "Perturbation theory in r²SCAN+rVV10 by our DFT code, on one shifted k-point, with the ions' part from the harmonic modes at Γ. One soft mode can dominate that part in a cell.", "known_error": "These weren't checked against measurements, and defect levels in a quenched cell's gap can inflate them. In 99 chalcogenide cells the electronic constant was a median 6% above that of a method in VASP, and the static one 9%.", "electronic_dielectric_constant": 6.9, "static_dielectric_constant": 9.94, "mean_born_charges_e": {"Ge": 2.39, "Se": -1.02, "Te": 0.43}}, "run_times": ["r²SCAN+rVV10 relaxation, perturbation theory with a field and Allen–Feldman sums in our DFT code (100 atoms): 2,676 s on 16 vCPUs (AMD EPYC)."]}